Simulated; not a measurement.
{"compound": "In(C6H13O)3(C7H10N2)", "formula": "C25H49InN2O3", "g_per_mol": 540.5, "ligands_with_charges_guessed_from_their_bond_lengths": {"C6H13O": "CCC(C)([O-])CC, bound by 1 O", "C7H10N2": "CN(C)c1ccncc1, bound by 1 N"}, "crystal": "The start is a measured structure (at 223 K, Seigi Suh and David M. Hoffman, 2000, doi:10.1021/ja000845a; COD 4116170). As it's used here, it's in P2_1/c and is made of molecules, with 4 C25H49InN2O3 in a primitive cell.", "method": "Plane-wave PAW DFT in VASP 6.6.1, at 520 eV, without spin–orbit coupling. rev-vdW-DF2 relaxed the crystal, with its cell and in its starting symmetry unless a mode at Γ proved clearly unstable, and the free molecule. r²SCAN-D4, r²SCAN+rVV10 and, in all but the dearest crystals, PBE0-D4 are single points on those structures. The compound is taken to stay this crystal and to evaporate whole: melting, other crystal forms, the loss of a ligand and decomposition weren't calculated, so a value doesn't show that it can be sublimed. Each molecule is in a cube that keeps it over 9 Å from its images, with a dipole correction. The crystal's k-mesh is 2×1×1 for its energies, in a primitive cell of 12.6×14.4×15.7 Å, and repeats over at least 10.5 Å for its relaxation. PBE0's exact exchange is cut off at 7 Å in both phases. No larger or smaller molecule was tried in the vapour. Its vibrations weren't calculated, so it has no vapour pressure, and the crystal's stability is untested.", "known_errors": ["In a check against measurements, rev-vdW-DF2 met our marks for enthalpies and temperatures, but missed our mark for changes between like compounds. They're mostly halides, carbonyls, cyclopentadienyls and β-diketonates, with no amide or alkoxide. Some vibrations, single points and gases' shapes were redone after its first scores.", "On 69 measured crystals the enthalpy's mean error was 13% in rev-vdW-DF2, 13% in r²SCAN-D4, 19% in r²SCAN+rVV10 and 11% in PBE0-D4, with biases of +8%, +3%, +17% and +3%. Part of that is the measurements', as two of one compound differ by 13% on average, in the 39 that have several. In rev-vdW-DF2 the change between 92 like pairs was off by 14 kJ/mol (81% of its mean size), with the right sign in 40 of the 53 changes of 10 kJ/mol or more.", "On 29, the kelvins at which a measured pressure is reached were off by 8%, 12%, 8% and 12%, in that order of methods, and the pressures by a mean 1.0, 1.6, 1.0 and 1.7 powers of ten. For the 16 metal-organics, hypothetical packings included, log10 of the calculated pressure over the measured one averaged +1.2, +1.9, +0.1 and +2.4, and 9 M(acac)3's entropies of sublimation were 12 to 20% too high, which r²SCAN+rVV10's high enthalpies offset.", "Hypothetical packings were off by 24% in 25 enthalpies and 15% in 6 temperatures, in rev-vdW-DF2. The worst temperature, ZrBr4's, was off by -44%.", "A second DFT program, our DFT code, repeated 44 early crystals' static energies on the same structures. It differed by a mean 1.5% in r²SCAN+rVV10, but was always lower in rev-vdW-DF2: by 4 to 7% for compounds with carbon, and by up to 18% for halides.", "In small crystals, 680 eV (six tested) or finer grids (five) moved the static energies by 0.6% at most. Another 3 Å on the least vacuum and the mesh's least repeat (eleven) moved them by up to 0.3%, or 2% in SbI3. A larger cell for the vibrations moved six crystals' entropies by up to 1.6%, and their lowest optical modes by up to 7%, but in 39 whose first cell had forces of over 0.04 eV/Å it moved the entropy by up to 6%, and in 17 of those a low mode by 10 to 58%. ", "For a random 30 early molecules of over 35 atoms, a longer search of the gas's shapes, from another seed, gained at most 0.6 kJ/mol (0.3% of the static energy). "], "spin": {"net_unpaired_electrons": "0", "about": "No other spin of the crystal's own molecule was calculated."}, "sublimation": [{"change": "In(C6H13O)3(C7H10N2), crystal → In(C6H13O)3(C7H10N2), gas", "static_energy_kJ_per_mol": {"rev-vdW-DF2": 202.2, "r²SCAN-D4": 181.8, "r²SCAN+rVV10": 208.5, "PBE0-D4": 169.9, "range": "38.6 kJ/mol, 20% of their mean size"}, "enthalpy_at_298_K_kJ_per_mol_guessed_as_2RT_less": {"rev-vdW-DF2": 197.2, "r²SCAN-D4": 176.9, "r²SCAN+rVV10": 203.5, "PBE0-D4": 164.9, "range": "38.6 kJ/mol, 21% of their mean size"}}], "parts_of_the_first_static_energy_kJ_per_mol": {"parting_the_rigid_molecules_in_rev-vdW-DF2": 216.1, "their_relaxing_in_the_gas_in_rev-vdW-DF2": -14.0, "the_D4_term_of_r²SCAN-D4": 109.0, "the_D4_term_of_PBE0-D4": 176.5}, "in_rev-vdW-DF2": {"mean_bonds_Å": {"measured": {"In–O": 2.019, "In–N": 2.214}, "relaxed_crystal": {"In–O": 2.055, "In–N": 2.235}, "gas": {"In–O": 2.043, "In–N": 2.274}}, "crystal": {"density_g_per_cm3": 1.321, "short_contacts_between_molecules_Å": {"O···H": 2.28, "H···H": 2.2, "C···H": 2.78}, "space_group": "P2_1/c", "hall_symbol": "-P 2ybc", "cell_Å_and_degrees": [14.444, 15.698, 12.577, 90.0, 107.669, 90.0], "fractional_sites": "In 0.2605 0.0627 0.2783; O 0.3157 0.0523 0.1468; O 0.1545 0.1531 0.2595; O 0.2488 0.9572 0.3718; N 0.5823 0.2637 0.6595; N 0.3779 0.1377 0.3987; C 0.5409 0.1481 0.5236; C 0.4190 0.2514 0.5325; C 0.5167 0.2224 0.5747; C 0.4703 0.1089 0.4388; C 0.3540 0.2084 0.4461; C 0.6865 0.2484 0.6891; C 0.5530 0.3383 0.7102; C 0.4672 0.8541 0.1430; C 0.2697 0.0435 0.9051; C 0.0070 0.1450 0.9503; C 0.9537 0.2140 0.2050; C 0.1379 0.8732 0.5880; C 0.3083 0.0379 0.6019; C 0.2459 0.9135 0.0804; C 0.1865 0.2375 0.1126; C 0.0780 0.9720 0.3593; C 0.4251 0.9328 0.1828; C 0.3524 0.9953 0.9888; C 0.0634 0.1174 0.0689; C 0.0340 0.2537 0.1658; C 0.1942 0.8786 0.5030; C 0.2071 0.0403 0.5168; C 0.3337 0.9732 0.1003; C 0.1100 0.1895 0.1513; C 0.1823 0.9629 0.4374; H 0.6133 0.1195 0.5509; H 0.3942 0.3086 0.5650; H 0.4873 0.0511 0.3996; H 0.2788 0.2299 0.4108; H 0.7182 0.2544 0.7801; H 0.7219 0.2960 0.6494; H 0.7034 0.1844 0.6650; H 0.5442 0.3953 0.6564; H 0.6093 0.3517 0.7894; H 0.4839 0.3272 0.7278; H 0.5285 0.8279 0.2104; H 0.4954 0.8694 0.0732; H 0.4130 0.8028 0.1150; H 0.2929 0.0665 0.8343; H 0.2471 0.0989 0.9448; H 0.2052 0.0029 0.8704; H 0.0532 0.1808 0.9106; H 0.9786 0.0890 0.8976; H 0.9445 0.1856 0.9492; H 0.9089 0.2636 0.2275; H 0.9854 0.1743 0.2792; H 0.9048 0.1736 0.1401; H 0.1410 0.8084 0.6221; H 0.0604 0.8886 0.5504; H 0.1670 0.9169 0.6590; H 0.3273 0.0999 0.6440; H 0.3638 0.0230 0.5608; H 0.3133 0.9896 0.6669; H 0.1804 0.9431 0.0235; H 0.2313 0.8998 0.1600; H 0.2577 0.8521 0.0435; H 0.2223 0.2855 0.1759; H 0.1543 0.2708 0.0327; H 0.2421 0.1928 0.1022; H 0.0612 0.9192 0.2989; H 0.0240 0.9714 0.4053; H 0.0700 0.0329 0.3135; H 0.4812 0.9831 0.2054; H 0.4068 0.9176 0.2601; H 0.3678 0.9358 0.9504; H 0.4196 0.0339 0.0089; H 0.1230 0.0743 0.0650; H 0.0158 0.0802 0.1057; H 0.0740 0.3014 0.2274; H 0.0030 0.2883 0.0866; H 0.1716 0.8265 0.4417; H 0.2725 0.8689 0.5455; H 0.1984 0.0983 0.4646; H 0.1515 0.0464 0.5606"}, "gas": {"In(C6H13O)3(C7H10N2)": {"search": "The learned potential OrbMol-v2 relaxed 80 shaken starts, with any groups turned, and no other isomer tried. DFT relaxed the shape that it has in the crystal's start, and the potential's lowest. They ended within 0.3 kJ/mol.", "ligand_atoms_at_bonding_distance": "In has 1 N and 3 O", "dipole_D": 10.32, "structure_Å": "In 0.377 -0.459 -0.017; O 1.462 -0.604 1.700; O 1.235 0.319 -1.706; O -1.098 -1.858 -0.231; N -3.232 4.793 0.994; N -0.808 1.430 0.425; C -2.318 2.690 1.799; C -1.684 3.515 -0.376; C -2.438 3.702 0.812; C -1.510 1.596 1.564; C -0.901 2.386 -0.522; C -3.988 4.949 2.228; C -3.320 5.814 -0.039; C -0.306 -3.025 4.083; C 3.881 -1.391 3.102; C 4.911 -0.745 -1.645; C 2.589 0.217 -4.304; C -3.498 -3.720 -2.470; C -3.334 -0.249 -1.454; C 1.676 -3.034 1.695; C 3.028 1.590 -0.671; C -0.497 -2.763 -2.402; C -0.020 -1.845 3.151; C 2.456 -1.571 3.626; C 3.388 -0.773 -1.501; C 2.941 1.144 -3.143; C -2.706 -3.239 -1.254; C -2.188 -0.919 -2.212; C 1.391 -1.773 2.526; C 2.649 0.560 -1.745; C -1.616 -2.181 -1.528; H -2.852 2.751 2.746; H -1.708 4.241 -1.186; H -1.405 0.807 2.313; H -0.306 2.208 -1.422; H -4.571 5.874 2.177; H -3.322 5.008 3.106; H -4.688 4.109 2.380; H -2.337 6.274 -0.239; H -4.005 6.602 0.292; H -3.707 5.397 -0.985; H -1.337 -2.973 4.466; H 0.368 -3.036 4.953; H -0.201 -3.988 3.560; H 4.571 -1.151 3.925; H 3.919 -0.573 2.368; H 4.257 -2.304 2.614; H 5.373 -0.027 -0.951; H 5.339 -1.736 -1.424; H 5.219 -0.474 -2.667; H 2.712 0.732 -5.269; H 1.544 -0.117 -4.222; H 3.231 -0.678 -4.325; H -4.235 -4.482 -2.175; H -2.845 -4.172 -3.233; H -4.051 -2.898 -2.951; H -3.565 0.741 -1.879; H -3.071 -0.114 -0.393; H -4.256 -0.849 -1.495; H 2.613 -2.913 1.131; H 0.854 -3.207 0.979; H 1.772 -3.932 2.326; H 2.437 2.510 -0.815; H 4.095 1.863 -0.717; H 2.822 1.192 0.338; H -0.050 -3.637 -1.903; H -0.864 -3.074 -3.394; H 0.289 -2.005 -2.561; H -0.176 -0.895 3.695; H -0.747 -1.870 2.316; H 2.422 -2.425 4.325; H 2.161 -0.674 4.198; H 3.131 -1.102 -0.476; H 2.960 -1.523 -2.189; H 2.355 2.077 -3.225; H 4.005 1.439 -3.197; H -2.204 -4.093 -0.767; H -3.392 -2.819 -0.499; H -1.347 -0.209 -2.339; H -2.512 -1.172 -3.238"}}}, "run_times": ["r²SCAN single point on a molecule, to choose its spin, in VASP (80 atoms): 110 s on 32 vCPUs (AMD EPYC).", "rev-vdW-DF2 relaxation of a crystal and its cell in VASP (320 atoms): 1,589 s on 32 vCPUs (AMD EPYC).", "single points on a crystal, up to r²SCAN+rVV10, in VASP (320 atoms): 1,110 s on 32 vCPUs (AMD EPYC).", "single points on a crystal, up to PBE0, in VASP (320 atoms): 5,568 s on 32 vCPUs (Intel Xeon).", "rev-vdW-DF2 single point on a molecule in its crystal's shape, in VASP (80 atoms): 201 s on 32 vCPUs (AMD EPYC).", "a search of a molecule's shapes, with the learned potential OrbMol-v2 (80 atoms): 827 s on 8 vCPUs (AMD EPYC).", "rev-vdW-DF2 relaxation of a molecule in VASP, 2 runs (80 atoms): 611 to 2,047 s each on 32 vCPUs (AMD EPYC, Intel Xeon).", "single points on a molecule, up to r²SCAN+rVV10, in VASP (80 atoms): 488 s on 32 vCPUs (AMD EPYC).", "single points on a molecule, up to PBE0, in VASP (80 atoms): 897 s on 32 vCPUs (AMD EPYC)."]}